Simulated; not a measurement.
{"formula": "Sr2EuCu2RuO8", "space_group": "P4/mmm", "property": "Mössbauer parameters", "of": {"nucleus": "99Ru"}, "method": {"name": "r²SCAN", "program": "dft", "known_error": "In our tests its isomer shifts missed 11 measured ones by 0.06 mm/s on average, of a range of 1.9."}, "notes": ["The parameters are for atoms at rest. Velocities are for the γ ray of 89.4 keV. They are calculated without the U, on the structure and in the magnetic order that r²SCAN+U gave. The coupling is eQVzz, for the excited level's tabulated quadrupole moment Q of +231 mb (Stone, IAEA, INDC(NDS)-0833, 2021).", "The hyperfine field rests on the calculated magnetic order, leaves out its orbital and dipolar parts, which can be as large, and isn't given as a value. In our tests on two oxides, with parallel spins, it was 0.9 and 2.9 times the measured one.", "The isomer shift is against Ru metal, from the density at the nucleus by a straight line that is fitted to the measured shifts of 11 sites. Four of those are complex ions, which we calculated in salts of our own choice. We haven't compared this nucleus's calculated couplings with measured ones.", "Spin–orbit coupling is left out, which can move the gradients at and beside Eu. In our tests it moved some heavy elements' by next to nothing, and Bi's in Bi₂Se₃ by over half.", "The gradients are those of the magnetic state, whose order, uneven filling of the orbitals or slight distortion can give a site a gradient or an asymmetry that the structure's symmetry forbids.", "The gradient at Ru depends on how its open d shell is filled, which spin–orbit coupling, left out here, can change. In our tests on four salts of Fe with nearly degenerate d orbitals, the splittings were mostly 1.6 to 3 times too large.", "The remaining notes are on the crystal's structure and ground state.", "r²SCAN puts Eu's filled 4f levels too high, which narrows the gap of a compound of divalent Eu or closes it, and its volume can be 5% too small. It also binds trivalent Eu too weakly, by about 0.6 eV for each Eu atom beyond its usual error, in our test against measurement.", "Beside the open 4f shell of trivalent Ce, Eu or Yb, the gap in r²SCAN+U usually opens at the 4f levels, and was 4 to 8 times too narrow in our tests on five oxides.", "r²SCAN+U can choose the wrong magnetic order, or give one to a crystal that really has none.", "Where Cu is beyond divalent, the gap and the moments can be false: r²SCAN with a U gave both to LaCuO₃, whose films are paramagnetic metals (Wang et al., arXiv:2504.07369, 2025)."], "caution": "Some of these results are doubtful; see the notes after them.", "values": {"sites": {"Ru": {"isomer_shift_mm_per_s": 0.02, "quadrupole_coupling_mm_per_s": -1.02, "Vzz_1e21_V_per_m2": -13.2, "asymmetry": 0, "Vzz_axis": "along c (towards a neighbouring O)", "contact_hyperfine_field_T": null}}}, "structure": {"cell": {"a": 3.855, "c": 11.549}, "sites": [["Sr", "2g", 0, 0, 0.3067], ["Eu", "1a", 0, 0, 0], ["Cu", "2h", 0.5, 0.5, 0.1425], ["Ru", "1d", 0.5, 0.5, 0.5], ["O", "2e", 0, 0.5, 0.5], ["O", "2h", 0.5, 0.5, 0.3329], ["O", "4i", 0, 0.5, 0.1294]], "relaxed_in": "r²SCAN+U (U = 3 eV on Cu)", "starting_structure": "a calculated one from the Open Quantum Materials Database"}, "ground_state": {"method": "r²SCAN+U", "program": "dft", "energy_above_hull_meV_per_atom": 12, "magnetic_order": "antiferromagnetic"}, "notes_on_the_results": {"notes": ["At Ru the calculation gives a contact hyperfine field of size 42.4 T.", "By Löwdin's projections, Ru's d orbitals hold 5.99 electrons, and dxy + dx²−y² − (dxz + dyz)/2 − dz² is −0.14, with z along the axis of Vzz. These counts move charge from anions to cations, so they compare only between sites with like neighbours, and to about 0.03 electron. A positive imbalance makes Vzz more positive, but uneven p orbitals, which aren't counted, often outweigh it.", "By the DFT code in r²SCAN the crystal is a metal, with moments of up to 6.04 μB, so these values are of another state than the DFT code's in r²SCAN+U.", "The remaining notes are on the crystal's structure and ground state.", "Its Eu has a moment of about 6 μB, which marks it as trivalent, or nearly so. The real trivalent ion has no moment in its ground state, since its orbital moment, which is left out here, cancels its spin. r²SCAN+U also puts its one empty majority-spin 4f level at or just above the Fermi level, which closes any real gap or makes it far too narrow.", "The electrons with a U may settle in several states, and this is the lowest that a search found in this cell.", "The ground state leaves out spin–orbit coupling, which is strong on Ru, and can change or remove the moments, and with them the order and any gap."]}, "run_times": {"this_property": ["r²SCAN single point (28 atoms, 25 k-points, spin-polarised): 82 s on 4 vCPUs (AMD EPYC).", "r²SCAN single point, 3 runs (28 atoms, spin-polarised): from 78 s (147 k-points) to 2.1 min (243 k-points) on 16 vCPUs (AMD EPYC), summing to 5.1 min.", "r²SCAN single point with electric field gradients, 2 runs (28 atoms, spin-polarised): 1.9 min (144 k-points) and 4.0 min (392 k-points) on 16 vCPUs (AMD EPYC).", "Together these used 3.0 vCPU-hours."]}}